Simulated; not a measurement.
{"material": "amorphous Zn₅₇Si₃₀Ge₁₃ oxide", "nominal_atomic_percent": {"Ge": 5.35, "O": 58.85, "Si": 12.35, "Zn": 23.46}, "how_its_cells_were_made": "The learned potential PET-MAD-S 1.6 cooled 6 melts of about 99 atoms (starting temperature 3300 to 4000 K) at 73 to 87 K/ps, with its pressure corrected to DFT's, to 45% of their starting temperature, and then to 300 K in a few ps. VASP, in r²SCAN+rVV10 without spin, then relaxed each glass's atoms and volume at 0 K. Springs kept the hot anions from pairing. So fast a quench leaves more disorder than a real glass has, and the composition may really crystallise or unmix.", "cell": "Number 1 of 6. One cell's values scatter about the glass's.", "atoms_in_the_cell": {"Ge": 5, "O": 57, "Si": 12, "Zn": 23}, "structure": {"method": "A learned potential's quench, last relaxed in r²SCAN+rVV10 by our DFT code.", "cubic_cell_side_angstrom": 10.737, "positions_angstrom": {"Ge": [[9.9, 0.66, 1.2], [8.9, 8.33, 10.4], [5.33, 1.82, 0.17], [10.52, 4.81, 10.71], [8.06, 0.23, 5.28]], "O": [[5.14, 5.08, 4.54], [8.48, 1.59, 0.78], [9.71, 9.89, 2.03], [0.92, 8.12, 3.15], [6.0, 3.42, 0.37], [0.79, 3.37, 10.64], [10.62, 8.54, 10.5], [5.45, 9.02, 8.05], [8.08, 7.65, 1.08], [1.64, 1.82, 7.74], [2.54, 4.59, 5.64], [0.17, 8.12, 5.52], [3.68, 1.77, 10.32], [6.23, 1.12, 9.54], [0.87, 6.06, 0.55], [5.02, 9.12, 0.2], [8.61, 4.55, 3.71], [6.74, 2.94, 2.92], [8.1, 9.84, 10.01], [5.3, 1.06, 1.78], [6.93, 0.62, 4.0], [2.18, 1.61, 2.23], [3.54, 4.49, 0.55], [2.57, 5.01, 2.97], [7.1, 10.66, 6.73], [4.02, 7.47, 3.87], [10.33, 1.79, 2.54], [3.27, 7.45, 9.87], [9.14, 4.62, 1.01], [9.4, 1.23, 5.93], [1.01, 3.19, 4.12], [0.71, 9.76, 7.47], [4.67, 3.46, 7.32], [2.55, 7.91, 6.66], [6.28, 8.48, 3.03], [8.98, 6.06, 6.75], [5.39, 9.05, 5.51], [2.89, 9.95, 9.35], [10.32, 3.54, 6.6], [4.68, 0.61, 7.1], [0.47, 5.7, 4.46], [9.26, 7.22, 3.6], [4.59, 6.16, 7.19], [1.05, 0.57, 4.44], [7.59, 2.91, 6.75], [0.34, 7.19, 7.98], [0.27, 0.59, 10.57], [10.08, 5.05, 9.03], [8.6, 7.24, 9.07], [8.94, 9.68, 4.6], [5.56, 5.91, 1.3], [4.18, 10.13, 3.55], [2.52, 9.18, 1.09], [4.63, 2.06, 4.24], [2.7, 4.75, 8.5], [5.2, 5.17, 9.4], [9.4, 1.92, 8.48]], "Si": [[1.02, 1.79, 3.35], [4.29, 4.86, 8.08], [3.44, 8.94, 10.51], [5.83, 1.66, 3.29], [4.94, 8.81, 3.94], [9.12, 2.5, 6.99], [5.57, 10.01, 6.78], [9.64, 6.38, 8.15], [1.0, 8.23, 6.92], [1.72, 4.64, 4.22], [0.03, 7.25, 4.17], [5.1, 4.77, 0.23]], "Zn": [[0.44, 2.06, 9.28], [10.74, 9.83, 3.76], [8.2, 1.09, 9.67], [8.17, 8.85, 2.99], [1.51, 3.8, 7.23], [3.79, 6.52, 5.51], [2.48, 2.9, 0.79], [6.02, 2.07, 7.46], [6.06, 7.79, 1.22], [6.24, 9.78, 9.6], [8.75, 5.99, 2.27], [4.31, 5.77, 2.87], [0.88, 9.82, 9.44], [9.43, 4.89, 5.4], [4.3, 3.51, 5.35], [0.96, 7.93, 1.27], [2.42, 5.74, 10.18], [3.93, 7.8, 8.03], [0.75, 0.66, 6.39], [3.3, 0.96, 8.48], [3.21, 10.71, 2.14], [8.51, 3.08, 2.14], [6.81, 4.48, 4.15]]}}, "density": {"method": "The volume that VASP's r²SCAN+rVV10 gave after the learned potential's quench.", "known_error": "It was 4% from the measured density (root mean square) in 45 oxide glasses and dense films.", "g_per_cm3": 4.18}, "thermal_conductivity": {"method": "Calculated by the harmonic theory of Allen and Feldman, in r²SCAN+rVV10 without spin, by our plane-wave PAW DFT code. That relaxed the cell's atoms again at its volume, to 0.003 eV/Å, and found its force constants by perturbation theory, at 500 eV and Γ. They were interpolated to 4×4×4 wavevectors, with the long-ranged forces of the Born charges. A mode's diffusivity sums its couplings to the others by the heat flux, and we gave that sum's delta function a Gaussian's standard deviation of 1.2 meV, which is four spacings of the lower half of the modes. The modes have Bose–Einstein statistics, and the structure is frozen at every temperature. Anharmonicity, the long free paths of sound waves, any electrons' heat and a film's interfaces are left out.", "known_error": "It usually reads low, and it failed its check on films. For about 55 bulk oxide glasses at room temperature, it gave a median 0.8 of the measured value, and 0.65 to 1.1 for eight in ten. About a quarter of those were measured as diffusivities, which we multiplied by our own heat capacities. For 19 oxide and nitride films the median was 0.8 too, but that range was 0.5 to 1.6, and it predicted the changes between one laboratory's films no better than assuming none. In–Zn and In–Ga–Zn oxides read 0.45 to 0.75, and no oxide of Hf or Zr could be checked. Other temperatures are nearly unchecked, and the cold values can be much lower still, as Si₃N₄'s was at 100 K.", "at_300_k_w_per_m_k": 0.651, "along_x_y_and_z_at_300_k_w_per_m_k": [0.535, 0.67, 0.748], "by_temperature_w_per_m_k": {"100 K": 0.408, "150 K": 0.511, "200 K": 0.575, "250 K": 0.619, "300 K": 0.651, "400 K": 0.692, "500 K": 0.717, "600 K": 0.732}}, "dielectric_response": {"method": "Perturbation theory in r²SCAN+rVV10 by our DFT code, on a shifted 2×2×2 mesh, with the ions' part from the harmonic modes at Γ. One soft mode can dominate that part in a cell.", "known_error": "These weren't themselves checked against measurements. In 356 oxide cells both constants were a median 2% above those of a method in VASP, whose static constant erred by about 25% against measured oxides. That one was 1.6 to 1.8 times too high for five of nine films with much La or Zr, and only 0.4 to 0.6 of the four highest measured constants, those of Nb₂O₅, SrTa₂O₆, LaLuO₃ and a bismuth borate.", "electronic_dielectric_constant": 3.07, "static_dielectric_constant": 8.47, "mean_born_charges_e": {"Ge": 3.17, "O": -1.8, "Si": 3.22, "Zn": 2.1}}, "run_times": ["r²SCAN+rVV10 relaxation, perturbation theory with a field and Allen–Feldman sums in our DFT code (97 atoms): 548 s on 16 vCPUs (AMD EPYC)."]}